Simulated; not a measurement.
{"formula": "K3NiO2", "space_group": "P4_2/mnm", "property": "electric field gradients and quadrupole couplings", "method": {"name": "r²SCAN", "program": "our DFT code", "known_error": "In our tests on 74 crystals, none a known magnet or with a U, 83 quadrupole couplings lay typically 10% from the measured ones, but small ones can be far off, and in four salts with nearly degenerate d orbitals Fe's Mössbauer splittings were mostly 1.6 to 3 times too large."}, "notes": ["The gradients are for atoms at rest. Vzz is the tensor's principal value of largest size. A coupling is the size of eQVzz/h, for the isotope's tabulated quadrupole moment Q (Stone, IAEA, INDC(NDS)-0833, 2021). A site's number counts its element's sites in the structure's order.", "The gradient at Ni is less sure than the known error says. In our repeats of gradients over 0.3 × 10²¹ V/m² that passed our other checks, our DFT code's and VASP's sizes differed by over a quarter at 17 of 48 sites of Ni and 12 of 44 of Ir, against 4% of all others.", "The gradients are those of the magnetic state, whose order, uneven filling of the orbitals or slight distortion can give a site a gradient or an asymmetry that the structure's symmetry forbids. Where it makes a site's atoms differ, the largest is given. An NQR line leaves out the hyperfine field of that order, which would split it.", "The remaining notes are on the crystal's structure and ground state.", "r²SCAN can choose the wrong magnetic order, or give one to a crystal that really has none."], "caution": "Some of these results are doubtful; see the notes after them.", "structure": {"cell": {"a": 6.048, "c": 6.901}, "sites": [["K", "2a", 0, 0, 0], ["K", "4d", 0, 0.5, 0.25], ["Ni", "2b", 0, 0, 0.5], ["O", "4f", 0.2951, 0.2951, 0]], "relaxed_in": "r²SCAN", "starting_structure": "a calculated one from the Materials Project"}, "values": {"sites": {"K1": {"Vzz_1e21_V_per_m2": -7.87, "asymmetry": 0.41, "Vzz_axis": "at right angles to c (towards a neighbouring O)", "isotope": "39K", "quadrupole_coupling_size_MHz": 11.5, "highest_NQR_line_MHz": 5.89}, "K2": {"Vzz_1e21_V_per_m2": -0.193, "asymmetry": 0.0, "Vzz_axis": "along c", "isotope": "39K", "quadrupole_coupling_size_MHz": 0.281, "highest_NQR_line_MHz": 0.14}, "Ni": {"Vzz_1e21_V_per_m2": -16.4, "asymmetry": 0.99, "isotope": "61Ni", "quadrupole_coupling_size_MHz": 64.1, "highest_NQR_line_MHz": 36.9}, "O": {"Vzz_1e21_V_per_m2": -4.05, "asymmetry": 0.31, "isotope": "17O", "quadrupole_coupling_size_MHz": 2.51, "highest_NQR_line_MHz": 0.739}}}, "ground_state": {"method": "r²SCAN", "program": "our DFT code", "energy_above_hull_meV_per_atom": 0, "magnetic_order": "ferromagnetic", "kind_of_order_is_decided_in_this_method": false}, "notes_on_the_results": {"notes": ["Where the asymmetry is near 1, Vzz's sign and axis say little.", "The remaining notes are on the crystal's structure and ground state.", "The magnetic order is undecided, since the lowest states are too close to rank with confidence.", "The gap depends on the order: in r²SCAN and on the same k-points, another state, with opposed spins and no net moment, has a gap that is 0.09 eV wider.", "Without a U, the gap in r²SCAN of a compound with moments on an open d shell can be several times too narrow."]}, "run_times": {"this_property": ["Our DFT code, r²SCAN single point with electric field gradients (12 atoms, 144 k-points, spin-polarised): 30 s on 4 vCPUs (AMD EPYC)."]}}